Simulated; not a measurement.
{"formula": "NaAgHfTe3", "space_group": "P2_1/m", "property": "orbital make-up of the electronic states", "method": {"name": "r²SCAN+rVV10, with Löwdin's projections of the states", "program": "our DFT code", "known_error": "In our tests on 61 crystals, our DFT code and VASP agreed within 0.05 eV on a centre and 1 point on a share nine times in ten, but another choice of orbitals often changes a share by 10 to 60% of itself, and typically moves a centre by 0.1 eV, or by 0.3 for an early metal's d and 0.7 for a metal's p."}, "notes": ["Our DFT code projects the states on free atoms' orbitals, made orthogonal by Löwdin's method, and our own script averages over energy, so counts and shares are approximate.", "A shell's centre is the mean energy of the middle 80% of its filled states, over all its element's atoms, and its marks are the means around their 10% and 90% points. Its count includes its share of the bonds, so a formally empty shell has one too.", "Energies are from the valence-band top, and states are counted down to −12 eV, or −17 for Hf 5d, Te 5s and Te 5p. A shell may have gaps between its marks, so its centre is a mean and needn't be a level. Weight in a distant band can pull a mark far out, and the centre too.", "The shares of the highest filled and the lowest empty state are means over any states that are degenerate with them. Those within 0.3 eV can differ, since a flatter band nearby can outweigh that state.", "The rest of the states lies in shells that aren't named, such as most elements' outer s, or in no orbital, as between the atoms. Most metals' empty p shells aren't projected on, so their neighbours' counts and shares take in part of that weight.", "These states are calculated without spin–orbit coupling, which would split Hf 5d and Te 5p, and could mix or swap the make-up of the band edges.", "The remaining notes are on the crystal's structure and ground state.", "The ground state's two gaps alone don't show whether spin–orbit coupling has inverted the bands.", "r²SCAN+rVV10 puts Cu's and Ag's filled d levels too high, so such a compound's gap is typically 0.6 to 1.1 eV too narrow, and can close.", "With spin–orbit coupling a gap in r²SCAN+rVV10 is usually too narrow, unless the bands are inverted, so it needn't be nearer the real one than the gap without."], "values": {"filled_shells": {"Ag 4d": {"electrons_per_atom": 9.8, "centre_eV": -4.85, "lower_mark_eV": -5.6, "upper_mark_eV": -3.2}, "Hf 5d": {"electrons_per_atom": 2.8, "centre_eV": null, "lower_mark_eV": null, "upper_mark_eV": -1.3}, "Te 5s": {"electrons_per_atom": 1.8, "centre_eV": -11.31, "lower_mark_eV": -11.9, "upper_mark_eV": -8.4}, "Te 5p": {"electrons_per_atom": 4.6, "centre_eV": -2.77, "lower_mark_eV": -4.9, "upper_mark_eV": -1.0}}, "shares_within_0.3_eV_of_the_valence_band_top_percent": {"Te 5p": 75, "Hf 5d": 14, "Ag 4d": 10, "the rest": 2}, "shares_within_0.3_eV_of_the_conduction_band_bottom_percent": {"Hf 5d": 77, "Te 5p": 12, "Ag 4d": 1, "Te 5s": 1, "the rest": 9}, "shares_of_the_highest_filled_state_percent": {"Te 5p": 74, "Hf 5d": 15, "Ag 4d": 10, "the rest": 1}, "shares_of_the_lowest_empty_state_percent": {"Hf 5d": 81, "Te 5p": 8, "Te 5s": 1, "Ag 4d": 1, "the rest": 9}}, "structure": {"cell": {"a": 8.22, "b": 4.128, "c": 10.222, "beta": 106.13}, "sites": [["Na", "2e", 0.2412, 0.25, 0.2899], ["Ag", "2e", 0.0777, 0.25, 0.5945], ["Hf", "2e", 0.6906, 0.25, 0.1744], ["Te", "2e", 0.0796, 0.25, 0.8631], ["Te", "2e", 0.572, 0.25, 0.8683], ["Te", "2e", 0.7116, 0.25, 0.4553]], "relaxed_in": "r²SCAN+rVV10", "starting_structure": "a calculated one from the Alexandria database"}, "ground_state": {"method": "r²SCAN+rVV10", "program": "our DFT code", "energy_above_hull_meV_per_atom": 0, "magnetic_order": "none"}, "notes_on_the_results": {"notes": ["Part of Hf 5d lies far down, among the s bands, which pull its lower mark down to −8.7 eV, and can pull its centre too, which comes out at −3.15 eV, so neither is given as a value."]}, "run_times": {"this_property": ["Our DFT code, r²SCAN+rVV10 single point with density of states (12 atoms, 84 k-points, 588-point k-mesh for the density of states): 64 s on 16 vCPUs (Intel Xeon)."]}}